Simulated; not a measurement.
{"formula": "SrEr2O4", "space_group": "Pnma", "property": "infrared spectrum", "method": {"name": "r²SCAN, from the harmonic vibrations at Γ and the Born charges", "program": "our DFT code", "known_error": "In our tests of r²SCAN on 200 measured infrared and Raman lines of 41 crystals, half of the frequencies were within 1.6% and nine in ten within 7%, soft ones worst, but no intensity was compared with a measurement; none of those tests used our PAW files with 4f in the core."}, "notes": ["By symmetry, the optical modes are 14Ag + 7B1g + 14B2g + 7B3g, seen in Raman spectra alone; 13B1u + 6B2u + 13B3u, seen in infrared spectra alone; and 7Au, seen in neither.", "Only a few kinds of bond are examined in naming a mode's motion, so it may also stretch others.", "The lines are at their harmonic, transverse frequencies. Stability away from Γ wasn't calculated. Intensities are areas, averaged over directions and for a mole of the formula as it's written. A relative one has the largest as 100, and is null where symmetry forbids the line. Brackets give the direction of the field that is absorbed. Only the main shares of the kinetic energy are given.", "The remaining notes are on the crystal's structure and ground state.", "Er is calculated as trivalent, with its 4f electrons held in the core, so their moment and levels are left out. Its PAW file is pslibrary's, regenerated with an added f projector that was set by agreement with VASP.", "The gap in r²SCAN is usually too narrow, but the 4f levels that are left out, above all Pr's and Tb's, can really lie inside a wide gap, and make the real one narrower still."], "structure": {"cell": {"a": 9.999, "b": 3.366, "c": 11.805}, "sites": [["Sr", "4c", 0.247, 0.25, 0.1502], ["Er", "4c", 0.0756, 0.25, 0.388], ["Er", "4c", 0.0777, 0.25, 0.8903], ["O", "4c", 0.0746, 0.25, 0.5768], ["O", "4c", 0.2893, 0.25, 0.828], ["O", "4c", 0.3762, 0.25, 0.52], ["O", "4c", 0.4837, 0.25, 0.2835]], "relaxed_in": "r²SCAN", "starting_structure": "a calculated one from the Materials Project"}, "values": {"infrared_active_lines": 32, "strongest_line_cm-1": 263, "its_intensity_km_per_mol": 1794, "total_intensity_km_per_mol": 5296, "highest_polar_longitudinal_frequency_cm-1": 629, "lines": [{"frequency_cm-1": 59, "symmetry": "Au", "relative_intensity": null, "raman_active": false, "kinetic_energy": "Er 84%"}, {"frequency_cm-1": 66, "symmetry": "Ag", "relative_intensity": null, "raman_active": true, "kinetic_energy": "Er 80%"}, {"frequency_cm-1": 67, "symmetry": "B3u (∥ a)", "relative_intensity": 1, "raman_active": false, "kinetic_energy": "Er 78%, O 18%"}, {"frequency_cm-1": 73, "symmetry": "Au", "relative_intensity": null, "raman_active": false, "kinetic_energy": "Er 87%"}, {"frequency_cm-1": 76, "symmetry": "B1u (∥ c)", "relative_intensity": 0, "raman_active": false, "kinetic_energy": "Er 65%, Sr 27%"}, {"frequency_cm-1": 77, "symmetry": "B2u (∥ b)", "relative_intensity": 0, "raman_active": false, "kinetic_energy": "Er 76%, Sr 21%"}, {"frequency_cm-1": 78, "symmetry": "B1g", "relative_intensity": null, "raman_active": true, "kinetic_energy": "Er 62%, Sr 34%"}, {"frequency_cm-1": 83, "symmetry": "B1g", "relative_intensity": null, "raman_active": true, "kinetic_energy": "Er 61%, Sr 38%"}, {"frequency_cm-1": 86, "symmetry": "B3g", "relative_intensity": null, "raman_active": true, "kinetic_energy": "Er 88%"}, {"frequency_cm-1": 91, "symmetry": "B3u (∥ a)", "relative_intensity": 0, "raman_active": false, "kinetic_energy": "Er 64%, Sr 27%"}, {"frequency_cm-1": 91, "symmetry": "B3g", "relative_intensity": null, "raman_active": true, "kinetic_energy": "Sr 89%"}, {"frequency_cm-1": 93, "symmetry": "Au", "relative_intensity": null, "raman_active": false, "kinetic_energy": "Sr 84%, Er 16%"}, {"frequency_cm-1": 95, "symmetry": "B2g", "relative_intensity": null, "raman_active": true, "kinetic_energy": "Er 73%, Sr 25%"}, {"frequency_cm-1": 99, "symmetry": "B3g", "relative_intensity": null, "raman_active": true, "kinetic_energy": "Er 96%"}, {"frequency_cm-1": 100, "symmetry": "B2u (∥ b)", "relative_intensity": 0, "raman_active": false, "kinetic_energy": "Sr 58%, Er 40%"}, {"frequency_cm-1": 104, "symmetry": "B1u (∥ c)", "relative_intensity": 0, "raman_active": false, "kinetic_energy": "Er 83%"}, {"frequency_cm-1": 109, "symmetry": "B1g", "relative_intensity": null, "raman_active": true, "kinetic_energy": "Er 70%, Sr 28%"}, {"frequency_cm-1": 110, "symmetry": "Ag", "relative_intensity": null, "raman_active": true, "kinetic_energy": "Sr 70%, Er 28%"}, {"frequency_cm-1": 113, "symmetry": "B2g", "relative_intensity": null, "raman_active": true, "kinetic_energy": "Er 80%, Sr 16%"}, {"frequency_cm-1": 126, "symmetry": "Ag", "relative_intensity": null, "raman_active": true, "kinetic_energy": "Sr 54%, Er 43%"}, {"frequency_cm-1": 127, "symmetry": "B1u (∥ c)", "relative_intensity": 2, "raman_active": false, "kinetic_energy": "Er 82%"}, {"frequency_cm-1": 136, "symmetry": "B3u (∥ a)", "relative_intensity": 1, "raman_active": false, "kinetic_energy": "Er 55%, Sr 34%"}, {"frequency_cm-1": 146, "symmetry": "B2g", "relative_intensity": null, "raman_active": true, "kinetic_energy": "Sr 56%, Er 22%, O 21%"}, {"frequency_cm-1": 154, "symmetry": "Ag", "relative_intensity": null, "raman_active": true, "kinetic_energy": "Er 79%, O 17%"}, {"frequency_cm-1": 154, "symmetry": "B3u (∥ a)", "relative_intensity": 10, "raman_active": false, "kinetic_energy": "Sr 48%, Er 30%, O 22%"}, {"frequency_cm-1": 168, "symmetry": "B2g", "relative_intensity": null, "raman_active": true, "kinetic_energy": "Er 76%, O 21%"}, {"frequency_cm-1": 168, "symmetry": "B1u (∥ c)", "relative_intensity": 5, "raman_active": false, "kinetic_energy": "Sr 78%, Er 18%"}, {"frequency_cm-1": 168, "symmetry": "Ag", "relative_intensity": null, "raman_active": true, "kinetic_energy": "Er 66%, O 22%"}, {"frequency_cm-1": 185, "symmetry": "B2g", "relative_intensity": null, "raman_active": true, "kinetic_energy": "Sr 70%, Er 25%"}, {"frequency_cm-1": 186, "symmetry": "B3u (∥ a)", "relative_intensity": 0, "raman_active": false, "kinetic_energy": "Sr 49%, Er 41%"}, {"frequency_cm-1": 194, "symmetry": "B1u (∥ c)", "relative_intensity": 0, "raman_active": false, "kinetic_energy": "Sr 57%, Er 29%"}, {"frequency_cm-1": 194, "symmetry": "B2g", "relative_intensity": null, "raman_active": true, "kinetic_energy": "Er 88%"}, {"frequency_cm-1": 199, "symmetry": "Ag", "relative_intensity": null, "raman_active": true, "kinetic_energy": "Er 45%, O 28%, Sr 27%"}, {"frequency_cm-1": 209, "symmetry": "B2g", "relative_intensity": null, "raman_active": true, "kinetic_energy": "O 66%, Er 17%, Sr 17%"}, {"frequency_cm-1": 217, "symmetry": "B1u (∥ c)", "relative_intensity": 0, "raman_active": false, "kinetic_energy": "O 91%"}, {"frequency_cm-1": 232, "symmetry": "B3u (∥ a)", "relative_intensity": 8, "raman_active": false, "kinetic_energy": "O 61%, Er 23%, Sr 16%"}, {"frequency_cm-1": 244, "symmetry": "Ag", "relative_intensity": null, "raman_active": true, "kinetic_energy": "O 52%, Er 32%, Sr 16%"}, {"frequency_cm-1": 263, "symmetry": "B2u (∥ b)", "relative_intensity": 100, "raman_active": false, "kinetic_energy": "O 88%", "motion": "stretches Er–O"}, {"frequency_cm-1": 274, "symmetry": "Au", "relative_intensity": null, "raman_active": false, "kinetic_energy": "O 94%", "motion": "stretches Er–O"}, {"frequency_cm-1": 278, "symmetry": "B3u (∥ a)", "relative_intensity": 10, "raman_active": false, "kinetic_energy": "O 88%"}, {"frequency_cm-1": 280, "symmetry": "B1u (∥ c)", "relative_intensity": 71, "raman_active": false, "kinetic_energy": "O 80%, Er 19%", "motion": "stretches Er–O"}, {"frequency_cm-1": 284, "symmetry": "Au", "relative_intensity": null, "raman_active": false, "kinetic_energy": "O 94%", "motion": "stretches Er–O"}, {"frequency_cm-1": 292, "symmetry": "B2u (∥ b)", "relative_intensity": 0, "raman_active": false, "kinetic_energy": "O 97%", "motion": "stretches Er–O"}, {"frequency_cm-1": 293, "symmetry": "B3u (∥ a)", "relative_intensity": 48, "raman_active": false, "kinetic_energy": "O 90%", "motion": "stretches Er–O"}, {"frequency_cm-1": 295, "symmetry": "B1u (∥ c)", "relative_intensity": 3, "raman_active": false, "kinetic_energy": "O 88%", "motion": "stretches Er–O"}, {"frequency_cm-1": 299, "symmetry": "B1g", "relative_intensity": null, "raman_active": true, "kinetic_energy": "O 96%", "motion": "stretches Er–O"}, {"frequency_cm-1": 300, "symmetry": "Ag", "relative_intensity": null, "raman_active": true, "kinetic_energy": "O 75%, Er 20%"}, {"frequency_cm-1": 308, "symmetry": "B3g", "relative_intensity": null, "raman_active": true, "kinetic_energy": "O 97%", "motion": "stretches Er–O"}, {"frequency_cm-1": 329, "symmetry": "B3g", "relative_intensity": null, "raman_active": true, "kinetic_energy": "O 99%", "motion": "stretches Er–O"}, {"frequency_cm-1": 331, "symmetry": "B2g", "relative_intensity": null, "raman_active": true, "kinetic_energy": "O 95%", "motion": "stretches Er–O"}, {"frequency_cm-1": 334, "symmetry": "B1g", "relative_intensity": null, "raman_active": true, "kinetic_energy": "O 99%", "motion": "stretches Er–O"}, {"frequency_cm-1": 344, "symmetry": "Ag", "relative_intensity": null, "raman_active": true, "kinetic_energy": "O 98%", "motion": "stretches Er–O"}, {"frequency_cm-1": 352, "symmetry": "Au", "relative_intensity": null, "raman_active": false, "kinetic_energy": "O 100%", "motion": "stretches Er–O"}, {"frequency_cm-1": 355, "symmetry": "B2u (∥ b)", "relative_intensity": 0, "raman_active": false, "kinetic_energy": "O 100%", "motion": "stretches Er–O"}, {"frequency_cm-1": 358, "symmetry": "B3u (∥ a)", "relative_intensity": 0, "raman_active": false, "kinetic_energy": "O 94%", "motion": "stretches Er–O"}, {"frequency_cm-1": 360, "symmetry": "B2g", "relative_intensity": null, "raman_active": true, "kinetic_energy": "O 98%", "motion": "stretches Er–O"}, {"frequency_cm-1": 379, "symmetry": "B3g", "relative_intensity": null, "raman_active": true, "kinetic_energy": "O 100%", "motion": "stretches Er–O"}, {"frequency_cm-1": 380, "symmetry": "B1u (∥ c)", "relative_intensity": 0, "raman_active": false, "kinetic_energy": "O 94%", "motion": "stretches Er–O"}, {"frequency_cm-1": 381, "symmetry": "B1g", "relative_intensity": null, "raman_active": true, "kinetic_energy": "O 100%", "motion": "stretches Er–O"}, {"frequency_cm-1": 390, "symmetry": "Ag", "relative_intensity": null, "raman_active": true, "kinetic_energy": "O 97%", "motion": "stretches Er–O"}, {"frequency_cm-1": 396, "symmetry": "B2g", "relative_intensity": null, "raman_active": true, "kinetic_energy": "O 95%"}, {"frequency_cm-1": 415, "symmetry": "B1u (∥ c)", "relative_intensity": 15, "raman_active": false, "kinetic_energy": "O 99%", "motion": "stretches Er–O"}, {"frequency_cm-1": 427, "symmetry": "B3g", "relative_intensity": null, "raman_active": true, "kinetic_energy": "O 98%", "motion": "stretches Er–O"}, {"frequency_cm-1": 428, "symmetry": "Ag", "relative_intensity": null, "raman_active": true, "kinetic_energy": "O 98%", "motion": "stretches Er–O"}, {"frequency_cm-1": 428, "symmetry": "B1g", "relative_intensity": null, "raman_active": true, "kinetic_energy": "O 98%", "motion": "stretches Er–O"}, {"frequency_cm-1": 430, "symmetry": "Au", "relative_intensity": null, "raman_active": false, "kinetic_energy": "O 98%", "motion": "stretches Er–O"}, {"frequency_cm-1": 430, "symmetry": "B2u (∥ b)", "relative_intensity": 6, "raman_active": false, "kinetic_energy": "O 98%", "motion": "stretches Er–O"}, {"frequency_cm-1": 445, "symmetry": "Ag", "relative_intensity": null, "raman_active": true, "kinetic_energy": "O 99%", "motion": "stretches Er–O"}, {"frequency_cm-1": 447, "symmetry": "B2g", "relative_intensity": null, "raman_active": true, "kinetic_energy": "O 99%", "motion": "stretches Er–O"}, {"frequency_cm-1": 450, "symmetry": "B3u (∥ a)", "relative_intensity": 10, "raman_active": false, "kinetic_energy": "O 98%", "motion": "stretches Er–O"}, {"frequency_cm-1": 482, "symmetry": "B1u (∥ c)", "relative_intensity": 0, "raman_active": false, "kinetic_energy": "O 94%"}, {"frequency_cm-1": 482, "symmetry": "B3u (∥ a)", "relative_intensity": 1, "raman_active": false, "kinetic_energy": "O 95%", "motion": "stretches Er–O"}, {"frequency_cm-1": 490, "symmetry": "B2g", "relative_intensity": null, "raman_active": true, "kinetic_energy": "O 96%"}, {"frequency_cm-1": 496, "symmetry": "Ag", "relative_intensity": null, "raman_active": true, "kinetic_energy": "O 100%", "motion": "stretches Er–O"}, {"frequency_cm-1": 551, "symmetry": "B3u (∥ a)", "relative_intensity": 0, "raman_active": false, "kinetic_energy": "O 92%", "motion": "stretches Er–O"}, {"frequency_cm-1": 557, "symmetry": "B1u (∥ c)", "relative_intensity": 0, "raman_active": false, "kinetic_energy": "O 97%", "motion": "stretches Er–O"}, {"frequency_cm-1": 566, "symmetry": "B2g", "relative_intensity": null, "raman_active": true, "kinetic_energy": "O 96%", "motion": "stretches Er–O"}, {"frequency_cm-1": 603, "symmetry": "B3u (∥ a)", "relative_intensity": 0, "raman_active": false, "kinetic_energy": "O 100%", "motion": "stretches Er–O"}, {"frequency_cm-1": 608, "symmetry": "B1u (∥ c)", "relative_intensity": 3, "raman_active": false, "kinetic_energy": "O 97%", "motion": "stretches Er–O"}, {"frequency_cm-1": 616, "symmetry": "Ag", "relative_intensity": null, "raman_active": true, "kinetic_energy": "O 98%", "motion": "stretches Er–O"}, {"frequency_cm-1": 624, "symmetry": "B2g", "relative_intensity": null, "raman_active": true, "kinetic_energy": "O 96%", "motion": "stretches Er–O"}]}, "ground_state": {"method": "r²SCAN", "program": "our DFT code", "energy_above_hull_meV_per_atom": 0, "magnetic_order_without_4f_moments": "none"}, "notes_on_the_results": {"notes": ["The Born charges, as means over directions and each element's atoms, are 2.47 for Sr, 3.73 for Er and −2.48 for O. A line's dipole needn't follow from the mean Born charges, since their principal values run from −3.16 to −1.80 for O."]}, "run_times": {"this_property": ["Our DFT code, r²SCAN DFPT Γ-point phonons, permittivity and Born charges with their ground state (28 atoms, 24 k-points, 160-point k-mesh for the field's response in a reduced basis): 16 min on 16 vCPUs (AMD EPYC)."]}}